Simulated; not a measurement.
{"formula": "Li2AgBiF6", "space_group": "R3", "property": "electric field gradients and quadrupole couplings", "method": {"name": "r²SCAN", "program": "dft", "known_error": "In our tests on 74 crystals, 83 quadrupole couplings of various elements lay typically 10% from the measured ones, and within 25% four times in five, though small ones can be far off."}, "notes": ["The gradients are for atoms at rest. Vzz is the tensor's principal value of largest size. A coupling is the size of eQVzz/h, for the isotope's tabulated quadrupole moment Q (Stone, IAEA, INDC(NDS)-0833, 2021, and for Bi arXiv:2503.19488). A site's number counts its element's sites in the structure's order. The gradients are calculated with harder PAW data than usual, which can change the gradients at elements other than Bi by about a tenth.", "Spin–orbit coupling is left out, which can move the gradients at and beside Bi. In our tests it moved some heavy elements' by next to nothing, and Bi's in Bi₂Se₃ by over half.", "The remaining notes are on the crystal's structure and ground state.", "r²SCAN puts Cu's and Ag's filled d levels too high, so such a compound's gap is typically 1 to 2 eV too narrow, and can close.", "With spin–orbit coupling a gap in r²SCAN is usually too narrow, so it needn't be nearer the real one than the gap without."], "values": {"sites": {"Li1": {"Vzz_1e21_V_per_m2": 0.042, "asymmetry": 0.0, "isotope": "7Li", "quadrupole_coupling_size_MHz": 0.041, "highest_NQR_line_MHz": 0.02}, "Li2": {"Vzz_1e21_V_per_m2": 0.036, "asymmetry": 0.0, "isotope": "7Li", "quadrupole_coupling_size_MHz": 0.034, "highest_NQR_line_MHz": 0.017}, "Ag": {"Vzz_1e21_V_per_m2": 3.5, "asymmetry": 0.0}, "Bi": {"Vzz_1e21_V_per_m2": -14.5, "asymmetry": 0.0, "Vzz_axis": "along c", "isotope": "209Bi", "quadrupole_coupling_size_MHz": 148, "highest_NQR_line_MHz": 24.7}, "F1": {"Vzz_1e21_V_per_m2": 3.83, "asymmetry": 0.44}, "F2": {"Vzz_1e21_V_per_m2": 6.38, "asymmetry": 0.25}}}, "structure": {"cell": {"a": 5.52, "c": 13.46}, "sites": [["Li", "3a", 0, 0, 0], ["Li", "3a", 0, 0, 0.487], ["Ag", "3a", 0, 0, 0.2332], ["Bi", "3a", 0, 0, 0.7156], ["F", "9b", -0.0012, 0.5864, 0.7493], ["F", "9b", 0.0247, 0.442, 0.2608]], "relaxed_in": "r²SCAN", "starting_structure": "a calculated one from the Alexandria database"}, "ground_state": {"method": "r²SCAN", "program": "dft", "energy_above_hull_meV_per_atom": 27, "magnetic_order": "none"}, "notes_on_the_results": {"notes": ["By Löwdin's projections, Bi's p orbital along the axis of Vzz holds 0.47 electrons, and the two across it 0.43 each on average. These counts move charge from anions to cations, so they compare only between sites with like neighbours, and to about 0.03 electron. In our tests an imbalance of under 0.2 electron followed the gradient poorly."]}, "run_times": {"this_property": ["r²SCAN single point with electric field gradients (10 atoms, 7×7×7 k-mesh, 800 eV cutoff): 43 s on 4 vCPUs (Intel Xeon).", "r²SCAN single point (10 atoms, 7×7×7 k-mesh): 18 s on 4 vCPUs (Intel Xeon).", "Together these used 4.1 vCPU-minutes."]}}